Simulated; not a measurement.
{"formula": "Mo2Cr4Zn3C3", "space_group": "C2/c", "property": "orbital make-up of the electronic states", "method": {"name": "r²SCAN, with Löwdin's projections of the states", "program": "our DFT code", "known_error": "In our tests on 61 crystals, our DFT code and VASP agreed within 0.05 eV on a centre and 1 point on a share nine times in ten, but another choice of orbitals often changes a share by 10 to 60% of itself, and typically moves a centre by 0.1 eV, or by 0.3 for an early metal's d and 0.7 for a metal's p."}, "notes": ["Our DFT code projects the states on free atoms' orbitals, made orthogonal by Löwdin's method, and our own script averages over energy, so counts and shares are approximate.", "A shell's centre is the mean energy of the middle 80% of its filled states, over all its element's atoms, and its marks are the means around their 10% and 90% points. Its count includes its share of the bonds, so a formally empty shell has one too.", "In our tests against measurement (in arXiv:1505.05245 and arXiv:2007.11150), r²SCAN put the d states of Zn and Cd 1.6 to 3.2 eV too high.", "Energies are from the Fermi level, and states are counted down to −17 eV. A shell may have gaps between its marks, so its centre is a mean and needn't be a level. Weight in a distant band can pull a mark far out, and the centre too.", "Densities of states are of both spins, and are converged to about 5%, except beside narrow peaks and in dips. Those at the Fermi level are averaged over about 0.1 eV, so beside a steep edge they take in its tail.", "The rest of the states lies in shells that aren't named, such as most elements' outer s, or in no orbital, as between the atoms. Most metals' empty p shells aren't projected on, so their neighbours' counts and shares take in part of that weight.", "The remaining notes are on the crystal's structure and ground state.", "r²SCAN puts the magnetic metals Cr, Fe and Co too low in energy beside many of their compounds, so one that has been made can seem unstable, most of all where that element is among its competing phases.", "r²SCAN can give a metal moments that are too large, or that the real one lacks, and can choose the wrong order."], "structure": {"cell": {"a": 8.755, "b": 5.075, "c": 13.053, "beta": 102.94}, "sites": [["Mo", "8f", 0.0495, 0.0859, 0.9003], ["Cr", "8f", 0.1089, 0.4124, 0.0797], ["Cr", "8f", 0.2236, 0.4173, 0.4205], ["Zn", "4e", 0, 0.4871, 0.25], ["Zn", "8f", 0.2177, 0.1347, 0.2502], ["C", "4c", 0.25, 0.25, 0], ["C", "8f", 0.0833, 0.2468, 0.4995]], "relaxed_in": "r²SCAN", "starting_structure": "a calculated one from the Open Quantum Materials Database"}, "values": {"filled_shells": {"Mo 4d": {"electrons_per_atom": 5.2, "centre_eV": -3.17, "lower_mark_eV": -7.6, "upper_mark_eV": -0.6}, "Cr 3d": {"electrons_per_atom": 5.2, "centre_eV": -2.56, "lower_mark_eV": -6.5, "upper_mark_eV": -0.5}, "Zn 3d": {"electrons_per_atom": 9.9, "centre_eV": -7.3, "lower_mark_eV": -7.8, "upper_mark_eV": -6.8}, "C 2p": {"electrons_per_atom": 3.2, "centre_eV": -5.19, "lower_mark_eV": -6.8, "upper_mark_eV": -3.1}}, "states_at_the_fermi_level_per_eV_per_atom": 0.52, "mean_states_per_eV_per_atom_in_ranges_from_the_fermi_level": {"−1.5 to 0 eV": 0.65, "−0.3 to 0 eV": 0.51, "0 to 0.3 eV": 0.53, "0 to 1.5 eV": 0.62}, "shares_at_the_fermi_level_percent": {"Cr 3d": 63, "Mo 4d": 24, "C 2p": 5, "Zn 3d": 1, "the rest": 7}, "states_at_the_fermi_level_per_eV_per_atom_of_its_element": {"Mo 4d": 0.76, "Cr 3d": 0.98, "Zn 3d": 0.017, "C 2p": 0.097}}, "ground_state": {"method": "r²SCAN", "program": "our DFT code", "energy_above_hull_meV_per_atom": 88, "magnetic_order": "antiferromagnetic"}, "notes_on_the_results": {"notes": ["Within 1.5 eV of the Fermi level the density of states, per eV and atom and averaged over about 0.1 eV, is highest (0.87) at the upper end of that range. Within 1.5 eV of the Fermi level it is lowest (0.48) at +0.60 eV."]}, "run_times": {"this_property": ["Our DFT code, r²SCAN single point with density of states (48 atoms, 84 k-points, 624-point k-mesh for the density of states, spin-polarised): 12 min on 16 vCPUs (Intel Xeon)."]}}